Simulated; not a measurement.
{"formula": "Cs4ZnO3", "space_group": "P2_1/c", "property": "Bader charges", "method": {"name": "r²SCAN+rVV10, with Bader's analysis of the density", "program": "our DFT code", "known_error": "In our tests on over 100 crystals, our DFT code's and VASP's mean charges of an element differed by 0.01 e in the median, and by about 0.3 e at most, in perchlorates, where our DFT code's match a calculation with all the electrons."}, "notes": ["A Bader charge is not an oxidation state: in a salt it's usually smaller, and in an alloy it also counts how the atoms share the space.", "Our own script averages the atoms' charges, and gives any maximum of the density on a bond between two like atoms of a non-metal or metalloid to those atoms.", "The remaining notes are on the crystal's structure and ground state.", "The gap of an oxide of Zn, Cd, In or tetravalent Sn in r²SCAN+rVV10 is often half the real one."], "structure": {"cell": {"a": 7.057, "b": 18.32, "c": 6.971, "beta": 114.91}, "sites": [["Cs", "4e", 0.153, 0.0756, 0.1557], ["Cs", "4e", 0.2067, 0.6976, 0.1745], ["Cs", "4e", 0.2979, 0.5008, 0.2047], ["Cs", "4e", 0.3258, 0.196, 0.7881], ["Zn", "4e", 0.2857, 0.6163, 0.7865], ["O", "4e", 0.035, 0.5933, 0.8096], ["O", "4e", 0.3086, 0.6004, 0.5286], ["O", "4e", 0.4905, 0.161, 0.4825]], "relaxed_in": "r²SCAN+rVV10", "starting_structure": "a calculated one from the Materials Project"}, "values": {"mean_charges_e": {"Cs": 0.77, "Zn": 1.04, "O": -1.37}, "mean_basin_volumes_Å3": {"Cs": 34.0, "Zn": 13.7, "O": 18.2}}, "ground_state": {"method": "r²SCAN+rVV10", "program": "our DFT code", "energy_above_hull_meV_per_atom": 0, "magnetic_order": "none"}, "run_times": {"this_property": ["Our DFT code, r²SCAN+rVV10 single point with Bader charges (32 atoms, 60 k-points): 39 s on 16 vCPUs (AMD EPYC)."]}}